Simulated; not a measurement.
{"formula": "La2AgAu4Al3", "space_group": "P-4m2", "property": "optical response and colour of a metal", "method": {"name": "r²SCAN", "program": "dft", "known_error": "In our tests on 21 metals, its reflectance near 633 nm missed the measured one by 4 percentage points in the median, but by 19 to 28 in copper, TiN and AuAl₂, and in an earlier test by 38 in VN."}, "notes": ["The spectrum is that of independent particles, without local fields or spin–orbit coupling. The free electrons' damping isn't calculated, but taken as 0.1 eV. The transitions between bands are smeared by 0.1 eV, and their lifetimes, which would smooth peaks and dips, are left out.", "A reflectance is a flat surface's at normal incidence, and the colour is that of its mirror reflection in daylight. They and ε are means over polarisations. The film is free-standing and has that mean ε, and the sunlight is AM1.5G. The sphere is far smaller than the wavelength, and a value for a range is a mean over photon energy.", "r²SCAN puts the filled d bands of Au too high, so any transitions from them begin too low, in a true metal by some tenths of an eV. r²SCAN misplaces the f levels of La, so the transitions from or to them are unreliable.", "The lowest plasmon is taken as the first energy at which ε₁ rises through zero with an ε₂ under 2, or under 5 if that zero is sharp. The strongest peak of energy loss can lie far higher. Over 8 eV ε₁ often grazes zero, so the plasmon can be many eV wide, and another zero could have counted. Its energy hasn't been tested against measurement."], "structure": {"cell": {"a": 4.499, "c": 10.531}, "sites": [["La", "2g", 0, 0.5, 0.249], ["Ag", "1a", 0, 0, 0], ["Au", "1c", 0.5, 0.5, 0.5], ["Au", "1d", 0, 0, 0.5], ["Au", "2g", 0, 0.5, 0.8589], ["Al", "1b", 0.5, 0.5, 0], ["Al", "2g", 0, 0.5, 0.6221]], "relaxed_in": "r²SCAN", "starting_structure": "a calculated one from the Alexandria database"}, "values": {"unscreened_plasma_energy_of_free_electrons_eV": 4.22, "least_unscreened_plasma_energy_over_polarisations_eV": 2.95, "polarisation_of_plasmon_and_onset": "across c", "lowest_plasmon_eV": 11.22, "interband_onset_eV": null, "reflectance_percent": {"450 nm": 48, "550 nm": 57, "633 nm": 60, "650 nm": 60}, "permittivity_at_633_nm": {"ε1": -6.6, "ε2": 15}, "interband_ε2": {"0.5 eV": 93, "0.75 eV": 44, "1 eV": 35, "1.25 eV": 27, "1.5 eV": 21, "2 eV": 15, "3 eV": 6.4, "5 eV": 7.2}, "plasmonic_quality_−ε1/ε2_at_633_nm": 0.44, "colour_CIELAB": {"L*": 81, "a*": -2, "b*": 9, "C*": 9}, "sunlight_absorbed_by_an_opaque_piece_percent": 36, "daylight_through_a_10_nm_film_percent": 33, "width_of_hyperbolic_range_eV": 0.0, "absorption_of_a_small_sphere_in_water_um2_per_um3": {"400 to 700 nm": 27, "700 to 1350 nm": 5.1}, "mean_interband_ε2_from_800_to_2500_nm": 38}, "ground_state": {"method": "r²SCAN", "program": "dft", "energy_above_hull_meV_per_atom": 53, "magnetic_order": "none"}, "notes_on_the_results": {"notes": ["The free electrons' plasma energy is 4.22 eV (4.7 across c and 2.9 along c). The plasmon is given for light polarised across c, where the crystal conducts best. That polarisation's ε₁ first rises through zero at 3.12 eV, but with an ε₂ of 6.7 that is too damped to count as a plasmon. The lowest zero that is sharp, or has little loss, is the plasmon at 11.22 eV.", "Up to 8 eV, the mean ε₂ of the transitions between bands has a local peak of 11 at 4.0 eV. For light polarised across c, the ε₂ of the transitions between bands is already over 1 at 0.3 eV, the lowest energy that is looked at, so no onset is given. A clear window, in which it stays under 1 just above the plasmon, is looked for only where the plasmon lies under 5 eV.", "Between 0.5 and 5 eV, a small sphere of it in water absorbs with its most prominent peak at 2.92 eV, where its cross-section for each volume is 44 μm² per μm³ and ε is −1.6 + 5.8i. By 5 eV that cross-section has risen further, to 70. The sphere's plasmon needs ε₁ near −3.5 and a small ε₂.", "From 4.61 eV to 5.05 eV, ε₁ is negative for one polarisation and positive for another, and that is the widest of several such stretches. But to count as hyperbolic it has to be larger in size than ε₂ in both, and no such range is 0.05 eV wide. Within that stretch it comes nearest at 4.84 eV, where ε is −2.3 + 6.8i across c and 1.3 + 7.7i along c."]}, "run_times": {"this_property": ["r²SCAN single point with independent-particle optics (10 atoms, 294 k-points, 147-point k-mesh for the optics, 151 bands, k·p interpolation between the k-points): 1.8 min on 4 vCPUs (AMD EPYC)."]}}